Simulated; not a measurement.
{"formula": "ThPd6Pb", "space_group": "P4/mmm", "property": "plasma frequency and Fermi velocity", "method": {"name": "r²SCAN", "program": "The DFT code and BoltzTraP2 26.3.1", "known_error": "In our tests on 28 metals, its plasma frequencies missed the measured ones by 13% in the median and were mostly too high, most of all in the magnets Fe and FeSn, at 1.7 and 2.6 times the measured."}, "notes": ["BoltzTraP2 interpolated the bands from 147 irreducible k-points. The sums over the Fermi surface are at 300 K, without spin–orbit coupling. The plasma frequency is Drude's, unscreened. All electrons are taken to have one mean free path λ, which isn't calculated. Correlations that make electrons heavier are left out."], "structure": {"cell": {"a": 4.151, "c": 8.207}, "sites": [["Th", "1a", 0, 0, 0], ["Pd", "1c", 0.5, 0.5, 0], ["Pd", "1d", 0.5, 0.5, 0.5], ["Pd", "4i", 0, 0.5, 0.2508], ["Pb", "1b", 0, 0, 0.5]], "relaxed_in": "r²SCAN", "starting_structure": "a calculated one from the Open Quantum Materials Database"}, "values": {"plasma_frequency_eV": 3.49, "rms_fermi_velocity_1e5_m_per_s": 6.59, "resistivity_times_mean_free_path_1e-16_ohm_m2": 27.5, "lowest_plasma_frequency_eV": 3.13, "highest_plasma_frequency_eV": 3.66, "resistivity_times_mean_free_path_along_best_axis_1e-16_ohm_m2": 24.6, "resistivity_times_mean_free_path_along_worst_axis_1e-16_ohm_m2": 36.0}, "ground_state": {"method": "r²SCAN", "program": "dft", "energy_above_hull_meV_per_atom": 0, "magnetic_order": "none"}, "notes_on_the_results": {"notes": ["The plasma frequency is 3.66 eV in the ab plane and 3.13 along c, with a root mean square of 3.49. On their own k-mesh, these sums have 0.19 states per eV and atom at the Fermi level.", "The resistivity times λ is 24.6 × 10⁻¹⁶ Ω m² in the ab plane and 36.0 along c, with a harmonic mean of 27.5."]}, "run_times": {"this_property": ["r²SCAN single point with band energies, 2 runs (8 atoms, 294 k-points): 20 s (bands at 65 k-points) and 31 s (bands at 147 k-points) on 4 vCPUs (Intel Xeon).", "r²SCAN single point with band energies (8 atoms, 294 k-points, bands at 320 k-points): 19 s on 16 vCPUs (Intel Xeon).", "BoltzTraP2, band interpolation and Boltzmann transport, 2 runs (8 atoms): 5 s (3 bands, 65 irreducible k-points) and 6 s (4 bands, 147 irreducible k-points) on 4 vCPUs (AMD EPYC).", "Together these used 9.2 vCPU-minutes."]}}